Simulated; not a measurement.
{"series": "Binding of C₂H₄NO₂⁻, to give Ni(II) with n × glycinate, at a net charge of +2 − n", "what_changes": "the number of ligands, n", "about": "These values are gathered from the members' own records, and the series may have further members that aren't given here. A pair of members is compared in the methods that have both. The methods disagree on it if two put it in opposite orders, each by more than any stated margin, and it's otherwise too close to tell if one is within that margin. Signs are counted likewise. A percentage is null where the mean size is within the margin. Agreement between methods doesn't show that they're right.", "quantities": [{"quantity": "log₁₀ K of binding, with 12 outer waters", "methods_and_checks": ["Single points in def2-TZVPD and SMD water, with any CCSD(T) in a local approximation (DLPNO) and near its basis limit, on B3LYP-D4's structures and vibrations of the lowest forms that a learned potential proposed, at 25 °C. Any CCSD(T) has ωB97M-V's outer waters. All methods share their arrangements, which scatter by about 6 kJ/mol a solute, so small differences between members may be chance. Against 553 binding constants that were measured, or follow from measured constants, ωB97M-V's values with 12 outer waters were 2.5 powers of ten off on average (50% of their mean size), with a mean error of +1.8. The other methods' average misses were: PBE0-D3(BJ) 3.3, r²SCAN-D4 2.9, CCSD(T) 2.5 (on 131). Between like-charged cases that differ only in the ion or the ligand, the 2741 changes were off by 67% of their measured mean size, and 92% of the 1754 of a power of ten or more had the right sign. Within one oxidation state, the 2708 changes were off by 67% of their measured mean size, and 92% of the 1736 of a power of ten or more had the right sign. The check of ωB97M-V, whose marks were 2 powers of ten, 50% and 85%, was missed."], "members": [{"member": "n = 1", "note": "[Ni(H₂O)₆]²⁺ + C₂H₄NO₂⁻ ⇌ [Ni(C₂H₄NO₂)(H₂O)₄]⁺ + 2 H₂O.", "ωB97M-V": 9.5, "PBE0-D3(BJ)": 10.1, "r²SCAN-D4": 9.2}, {"member": "n = 2", "note": "[Ni(C₂H₄NO₂)(H₂O)₄]⁺ + C₂H₄NO₂⁻ ⇌ [Ni(C₂H₄NO₂)₂(H₂O)₂] + 2 H₂O.", "ωB97M-V": 3.8, "PBE0-D3(BJ)": 4.7, "r²SCAN-D4": 3.6}, {"member": "n = 3", "note": "[Ni(C₂H₄NO₂)₂(H₂O)₂] + C₂H₄NO₂⁻ ⇌ [Ni(C₂H₄NO₂)₃]⁻ + 2 H₂O.", "ωB97M-V": 7.8, "PBE0-D3(BJ)": 7.8, "r²SCAN-D4": 6.7}], "agreement": {"margin": 0.5, "all methods": {"on_each_member's_sign": {"agree": 3, "disagree": 0}, "on_each_pair's_order": {"agree": 3, "disagree": 0}}, "PBE0-D3(BJ) against ωB97M-V": {"on_each_member's_sign": {"agree": 3, "disagree": 0}, "on_each_pair's_order": {"agree": 3, "disagree": 0}, "mean_difference": 0.5, "mean_absolute_difference_as_percent_of_the_mean_size": 7.1, "mean_absolute_difference_in_changes_between_members_as_percent_of_their_mean_size": 15.8}, "r²SCAN-D4 against ωB97M-V": {"on_each_member's_sign": {"agree": 3, "disagree": 0}, "on_each_pair's_order": {"agree": 3, "disagree": 0}, "mean_difference": -0.533, "mean_absolute_difference_as_percent_of_the_mean_size": 7.6, "mean_absolute_difference_in_changes_between_members_as_percent_of_their_mean_size": 15.8}}}, {"quantity": "log₁₀ K of binding, with no outer waters", "methods_and_checks": ["Single points in def2-TZVPD and SMD water, with any CCSD(T) in a local approximation (DLPNO) and near its basis limit, on B3LYP-D4's structures and vibrations of the lowest forms that a learned potential proposed, at 25 °C. Each species' form was chosen by ωB97M-V, allowing for outer waters, and so needn't be its lowest without them, or in another method. Against 553 binding constants that were measured, or follow from measured constants, ωB97M-V's values with no outer waters were 9.3 powers of ten off on average (185% of their mean size), with a mean error of +9.3. The other methods' average misses were: PBE0-D3(BJ) 10.0, r²SCAN-D4 10.1, LC-ωPBE-D3(BJ) 10.4, CCSD(T) 9.1 (on 188). Between like-charged cases that differ only in the ion or the ligand, the 2741 changes were off by 121% of their measured mean size, and 93% of the 1754 of a power of ten or more had the right sign. Within one oxidation state, the 2708 changes were off by 120% of their measured mean size, and 93% of the 1736 of a power of ten or more had the right sign. The check of ωB97M-V, whose marks were 2 powers of ten, 50% and 85%, was missed."], "members": [{"member": "n = 1", "note": "[Ni(H₂O)₆]²⁺ + C₂H₄NO₂⁻ ⇌ [Ni(C₂H₄NO₂)(H₂O)₄]⁺ + 2 H₂O.", "ωB97M-V": 15.3, "PBE0-D3(BJ)": 16.0, "r²SCAN-D4": 15.8, "LC-ωPBE-D3(BJ)": 17.1}, {"member": "n = 2", "note": "[Ni(C₂H₄NO₂)(H₂O)₄]⁺ + C₂H₄NO₂⁻ ⇌ [Ni(C₂H₄NO₂)₂(H₂O)₂] + 2 H₂O.", "ωB97M-V": 10.7, "PBE0-D3(BJ)": 11.0, "r²SCAN-D4": 11.1, "LC-ωPBE-D3(BJ)": 12.0}, {"member": "n = 3", "note": "[Ni(C₂H₄NO₂)₂(H₂O)₂] + C₂H₄NO₂⁻ ⇌ [Ni(C₂H₄NO₂)₃]⁻ + 2 H₂O.", "ωB97M-V": 9.5, "PBE0-D3(BJ)": 9.9, "r²SCAN-D4": 9.6, "LC-ωPBE-D3(BJ)": 11.0}], "agreement": {"margin": 0.5, "all methods": {"on_each_member's_sign": {"agree": 3, "disagree": 0}, "on_each_pair's_order": {"agree": 3, "disagree": 0}}, "PBE0-D3(BJ) against ωB97M-V": {"on_each_member's_sign": {"agree": 3, "disagree": 0}, "on_each_pair's_order": {"agree": 3, "disagree": 0}, "mean_difference": 0.467, "mean_absolute_difference_as_percent_of_the_mean_size": 3.9, "mean_absolute_difference_in_changes_between_members_as_percent_of_their_mean_size": 6.9}, "r²SCAN-D4 against ωB97M-V": {"on_each_member's_sign": {"agree": 3, "disagree": 0}, "on_each_pair's_order": {"agree": 3, "disagree": 0}, "mean_difference": 0.333, "mean_absolute_difference_as_percent_of_the_mean_size": 2.8, "mean_absolute_difference_in_changes_between_members_as_percent_of_their_mean_size": 6.9}, "LC-ωPBE-D3(BJ) against ωB97M-V": {"on_each_member's_sign": {"agree": 3, "disagree": 0}, "on_each_pair's_order": {"agree": 3, "disagree": 0}, "mean_difference": 1.53, "mean_absolute_difference_as_percent_of_the_mean_size": 13.0, "mean_absolute_difference_in_changes_between_members_as_percent_of_their_mean_size": 8.6}}}, {"quantity": "the product's shortest bond from the centre to that ligand, in Å", "methods_and_checks": ["B3LYP-D4 in C-PCM water, with no outer waters. Each species' form was chosen by ωB97M-V, allowing for outer waters, and so needn't be its lowest without them, or in another method."], "members": [{"member": "n = 1", "note": "In [Ni(C₂H₄NO₂)(H₂O)₄]⁺.", "B3LYP-D4": 2.033}, {"member": "n = 2", "note": "In [Ni(C₂H₄NO₂)₂(H₂O)₂].", "B3LYP-D4": 2.067}, {"member": "n = 3", "note": "In [Ni(C₂H₄NO₂)₃]⁻.", "B3LYP-D4": 2.099}]}]}